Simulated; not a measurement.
{"formula": "In2(C2O4)(SeO3)2·4H2O", "space_group": "P-1", "property": "phonon spectrum", "method": {"name": "harmonic phonons by finite displacements in r²SCAN+rVV10", "program": "The DFT code for the forces and phonopy 4.13 for the interpolation, with our own scripts for the force constants and sums", "known_error": "In our tests of r²SCAN on insulators without moments, the highest optical frequency at Γ, without any longitudinal shift, was typically 1.3% from the measured one (91 crystals) and the entropy at 298 K 1.2% (62), with nine in ten within about 6 and 4%, but one soft polar mode was 30% too low."}, "notes": ["The force constants are from frozen waves at 8 distinct wavevectors, on a superlattice that is at least 10 Å across.", "The LO–TO splitting is from Born charges and ε∞ found by perturbation theory with r²SCAN.", "The optical frequencies at Γ are without the shift of the longitudinal modes.", "The sums over the modes are given whether or not the crystal survives to each temperature, and leave out anharmonicity and thermal expansion.", "An instability between the calculated wavevectors could be missed, as could a weak one to a uniform strain.", "The Debye temperature is that of a Debye spectrum with the same mean frequency, and can lie far from the usual one, which rests on the sound waves.", "Wavevectors q are in the reciprocal axes of the conventional cell.", "The remaining notes are on the crystal's structure and ground state.", "The gap in r²SCAN+rVV10 is typically 20 to 30% too narrow, by our tests."], "caution": "Some of these results are doubtful; see the notes after them.", "structure": {"cell": {"a": 5.192, "b": 6.742, "c": 9.393, "alpha": 102.73, "beta": 102.87, "gamma": 105.68}, "sites": [["In", "2i", 0.1153, 0.0386, 0.3283], ["H", "2i", 0.1303, 0.6825, 0.7639], ["H", "2i", 0.1127, 0.4807, 0.908], ["H", "2i", 0.1969, 0.7042, 0.6075], ["H", "2i", 0.3808, 0.6902, 0.9914], ["C", "2i", 0.1476, 0.0824, 0.0182], ["Se", "2i", 0.4629, 0.6618, 0.3556], ["O", "2i", 0.0504, 0.6983, 0.6612], ["O", "2i", 0.1868, 0.6356, 0.9269], ["O", "2i", 0.2193, 0.1333, 0.9078], ["O", "2i", 0.2141, 0.1398, 0.5934], ["O", "2i", 0.2332, 0.7638, 0.2671], ["O", "2i", 0.2971, 0.1545, 0.1546], ["O", "2i", 0.4586, 0.7252, 0.5411]], "relaxed_in": "r²SCAN+rVV10", "starting_structure": "a calculated one from the Materials Project"}, "values": {"has_imaginary_modes": false, "highest_frequency_cm-1": 3723, "optical_frequencies_at_gamma_cm-1": [51, 67, 81, 97, 99, 113, 114, 123, 126, 135, 144, 144, 150, 152, 163, 170, 178, 190, 192, 200, 201, 214, 220, 237, 245, 250, 264, 268, 291, 296, 302, 320, 339, 347, 348, 412, 416, 424, 436, 448, 458, 472, 503, 514, 521, 535, 564, 581, 605, 649, 686, 727, 756, 768, 802, 815, 824, 849, 853, 860, 923, 924, 944, 1037, 1050, 1350, 1477, 1569, 1583, 1633, 1652, 1661, 1662, 3001, 3030, 3053, 3063, 3581, 3582, 3701, 3710], "highest_longitudinal_frequency_at_gamma_cm-1": 3723, "frequencies_at_zone_boundary_cm-1": {"q = (0, 1/2, 0)": [22, 40, 42, 62, 67, 85, 88, 103, 107, 114, 114, 126, 133, 144, 148, 154, 157, 165, 165, 170, 184, 196, 200, 207, 216, 221, 238, 241, 263, 265, 270, 283, 299, 304, 321, 342, 350, 364, 412, 421, 426, 437, 444, 445, 489, 497, 523, 523, 538, 567, 581, 606, 648, 691, 727, 765, 772, 791, 809, 829, 849, 862, 869, 924, 938, 946, 1043, 1051, 1354, 1477, 1574, 1582, 1639, 1646, 1658, 1661, 3008, 3021, 3058, 3061, 3582, 3582, 3700, 3720], "q = (0, 0, 1/2)": [24, 31, 53, 55, 75, 76, 95, 101, 112, 112, 120, 127, 137, 143, 149, 155, 157, 171, 172, 181, 184, 194, 200, 200, 207, 227, 231, 241, 242, 257, 278, 296, 303, 317, 319, 346, 350, 365, 414, 422, 434, 436, 451, 453, 473, 511, 522, 526, 540, 559, 585, 606, 648, 690, 725, 759, 770, 808, 830, 837, 848, 854, 861, 918, 930, 943, 1042, 1050, 1350, 1477, 1573, 1583, 1634, 1652, 1662, 1702, 3035, 3038, 3052, 3069, 3581, 3583, 3701, 3712], "q = (0, 1/2, 1/2)": [28, 29, 56, 59, 73, 89, 96, 100, 107, 108, 115, 131, 134, 145, 147, 151, 151, 166, 168, 175, 187, 188, 196, 206, 207, 215, 236, 240, 253, 267, 274, 290, 302, 312, 332, 336, 353, 364, 416, 424, 426, 433, 434, 457, 481, 491, 525, 536, 544, 554, 580, 609, 648, 693, 723, 762, 777, 796, 819, 820, 849, 864, 868, 923, 938, 945, 1044, 1049, 1353, 1477, 1575, 1582, 1640, 1652, 1657, 1667, 3010, 3040, 3054, 3060, 3581, 3582, 3700, 3716], "q = (1/2, 1/2, 0)": [43, 65, 75, 85, 91, 101, 101, 115, 120, 124, 129, 133, 133, 141, 153, 154, 154, 155, 167, 174, 174, 193, 194, 198, 212, 220, 225, 249, 253, 259, 265, 281, 294, 302, 327, 334, 342, 361, 412, 414, 432, 434, 435, 445, 492, 504, 516, 517, 531, 579, 580, 607, 650, 690, 726, 776, 786, 804, 830, 833, 847, 850, 860, 922, 934, 944, 1038, 1042, 1352, 1478, 1564, 1597, 1629, 1636, 1665, 1673, 3002, 3012, 3067, 3098, 3583, 3587, 3704, 3707], "q = (1/2, 0, 0)": [46, 58, 63, 82, 82, 102, 107, 109, 122, 126, 133, 140, 142, 144, 147, 151, 154, 162, 173, 178, 183, 190, 196, 199, 204, 217, 228, 248, 249, 260, 265, 289, 292, 308, 316, 331, 346, 355, 411, 427, 430, 441, 441, 455, 472, 500, 509, 518, 529, 577, 582, 607, 650, 693, 734, 767, 795, 819, 824, 832, 847, 850, 855, 924, 927, 946, 1040, 1042, 1357, 1477, 1558, 1598, 1627, 1642, 1668, 1672, 3003, 3011, 3074, 3090, 3581, 3590, 3707, 3707], "q = (1/2, 1/2, 1/2)": [50, 69, 82, 83, 93, 94, 105, 114, 115, 126, 127, 128, 133, 142, 146, 153, 154, 164, 166, 171, 189, 190, 192, 202, 207, 213, 225, 236, 250, 263, 265, 286, 292, 302, 319, 336, 353, 360, 407, 425, 431, 432, 437, 448, 470, 516, 526, 527, 531, 569, 577, 607, 650, 691, 724, 781, 781, 813, 821, 831, 847, 853, 857, 923, 935, 944, 1039, 1042, 1352, 1478, 1563, 1597, 1629, 1635, 1669, 1671, 3008, 3012, 3068, 3092, 3583, 3587, 3704, 3707], "q = (1/2, 0, 1/2)": [50, 52, 63, 83, 87, 109, 109, 115, 115, 121, 126, 134, 135, 145, 152, 152, 163, 164, 166, 181, 183, 186, 199, 200, 204, 212, 224, 239, 246, 261, 273, 282, 297, 301, 319, 333, 341, 367, 411, 427, 427, 440, 445, 453, 470, 504, 504, 526, 540, 571, 576, 608, 650, 696, 734, 764, 802, 812, 818, 837, 846, 849, 857, 922, 930, 944, 1041, 1041, 1356, 1477, 1558, 1597, 1624, 1643, 1672, 1672, 3006, 3014, 3070, 3093, 3581, 3590, 3707, 3707]}, "dispersion_cm-1": {"(ζ, 0, 0)": {"ζ = 0": [0, 0, 0, 51, 67, 83, 97, 100, 113, 115, 123, 126, 135, 144, 144, 150, 158, 163, 172, 190, 191, 195, 201, 203, 214, 225, 237, 245, 250, 264, 268, 291, 296, 307, 320, 341, 347, 350, 412, 418, 424, 439, 448, 458, 478, 505, 521, 532, 535, 564, 589, 605, 649, 719, 727, 768, 779, 805, 824, 828, 849, 854, 860, 923, 928, 944, 1041, 1050, 1355, 1477, 1572, 1583, 1633, 1655, 1661, 1662, 3001, 3030, 3053, 3094, 3581, 3589, 3701, 3719], "ζ = 1/4*": [21, 32, 63, 69, 86, 92, 99, 108, 112, 119, 126, 132, 139, 143, 147, 150, 157, 160, 168, 180, 186, 188, 200, 203, 213, 221, 236, 249, 253, 262, 266, 288, 295, 305, 316, 332, 348, 360, 410, 423, 426, 439, 440, 452, 490, 501, 513, 523, 533, 570, 585, 606, 649, 704, 733, 766, 790, 809, 819, 834, 848, 854, 857, 922, 929, 944, 1040, 1047, 1356, 1477, 1563, 1593, 1630, 1646, 1665, 1669, 3001, 3021, 3061, 3095, 3581, 3589, 3702, 3715], "ζ = 1/2": [46, 58, 63, 82, 82, 102, 107, 109, 122, 126, 133, 140, 142, 144, 147, 151, 154, 162, 173, 178, 183, 190, 196, 199, 204, 217, 228, 248, 249, 260, 265, 289, 292, 308, 316, 331, 346, 355, 411, 427, 430, 441, 441, 455, 472, 500, 509, 518, 529, 577, 582, 607, 650, 693, 734, 767, 795, 819, 824, 832, 847, 850, 855, 924, 927, 946, 1040, 1042, 1357, 1477, 1558, 1598, 1627, 1642, 1668, 1672, 3003, 3011, 3074, 3090, 3581, 3590, 3707, 3707]}, "(0, ζ, 0)": {"ζ = 0": [0, 0, 0, 51, 67, 85, 97, 99, 113, 114, 124, 126, 135, 144, 144, 150, 154, 163, 170, 181, 190, 192, 200, 201, 214, 237, 238, 245, 252, 264, 268, 291, 296, 303, 320, 340, 347, 348, 412, 424, 431, 439, 448, 458, 472, 506, 521, 535, 537, 564, 581, 605, 649, 692, 727, 757, 768, 803, 819, 824, 849, 860, 865, 923, 935, 944, 1050, 1050, 1353, 1477, 1569, 1583, 1633, 1652, 1661, 1662, 3004, 3030, 3053, 3063, 3581, 3583, 3701, 3720], "ζ = 1/4*": [16, 26, 38, 52, 68, 84, 90, 104, 109, 111, 121, 127, 131, 143, 148, 151, 160, 163, 170, 173, 185, 196, 200, 204, 216, 225, 237, 245, 259, 264, 270, 285, 298, 304, 320, 341, 349, 354, 413, 423, 432, 433, 446, 451, 480, 502, 521, 530, 538, 566, 581, 606, 649, 691, 727, 761, 770, 798, 813, 827, 849, 861, 867, 923, 936, 945, 1046, 1051, 1354, 1477, 1571, 1583, 1636, 1650, 1659, 1662, 3005, 3026, 3055, 3062, 3581, 3583, 3701, 3720], "ζ = 1/2": [22, 40, 42, 62, 67, 85, 88, 103, 107, 114, 114, 126, 133, 144, 148, 154, 157, 165, 165, 170, 184, 196, 200, 207, 216, 221, 238, 241, 263, 265, 270, 283, 299, 304, 321, 342, 350, 364, 412, 421, 426, 437, 444, 445, 489, 497, 523, 523, 538, 567, 581, 606, 648, 691, 727, 765, 772, 791, 809, 829, 849, 862, 869, 924, 938, 946, 1043, 1051, 1354, 1477, 1574, 1582, 1639, 1646, 1658, 1661, 3008, 3021, 3058, 3061, 3582, 3582, 3700, 3720]}, "(0, 0, ζ)": {"ζ = 0": [0, 0, 0, 51, 67, 82, 97, 99, 113, 114, 126, 128, 135, 144, 145, 150, 157, 163, 173, 186, 190, 194, 200, 201, 214, 228, 237, 245, 252, 264, 269, 295, 296, 318, 320, 345, 347, 367, 412, 422, 427, 444, 448, 458, 473, 508, 521, 527, 535, 564, 586, 605, 649, 689, 727, 761, 768, 812, 824, 840, 849, 853, 860, 923, 924, 944, 1042, 1050, 1350, 1477, 1574, 1583, 1633, 1654, 1661, 1702, 3030, 3041, 3053, 3069, 3581, 3583, 3701, 3712], "ζ = 1/4*": [15, 20, 52, 54, 61, 78, 86, 107, 113, 116, 118, 129, 138, 144, 150, 151, 159, 161, 177, 183, 186, 194, 200, 201, 211, 228, 234, 243, 249, 255, 277, 293, 301, 318, 320, 345, 349, 366, 413, 422, 430, 441, 450, 456, 473, 509, 522, 526, 538, 562, 586, 606, 649, 689, 726, 760, 769, 810, 827, 839, 849, 853, 860, 920, 928, 944, 1042, 1050, 1350, 1477, 1573, 1583, 1634, 1653, 1661, 1702, 3032, 3040, 3053, 3069, 3581, 3583, 3701, 3712], "ζ = 1/2": [24, 31, 53, 55, 75, 76, 95, 101, 112, 112, 120, 127, 137, 143, 149, 155, 157, 171, 172, 181, 184, 194, 200, 200, 207, 227, 231, 241, 242, 257, 278, 296, 303, 317, 319, 346, 350, 365, 414, 422, 434, 436, 451, 453, 473, 511, 522, 526, 540, 559, 585, 606, 648, 690, 725, 759, 770, 808, 830, 837, 848, 854, 861, 918, 930, 943, 1042, 1050, 1350, 1477, 1573, 1583, 1634, 1652, 1662, 1702, 3035, 3038, 3052, 3069, 3581, 3583, 3701, 3712]}}, "density_of_states": {"bin_width_cm-1": 200, "percent_of_modes": [28, 18, 15, 7, 11, 2, 1, 4, 5, 0, 0, 0, 0, 0, 0, 5, 0, 2, 2]}, "mean_frequency_cm-1": 796, "mean_frequency_by_element_cm-1": {"In": 160, "H": 1654, "C": 973, "Se": 262, "O": 447}, "debye_temperature_of_the_mean_frequency_K": 1526, "widest_gap_cm-1": 1298, "branch_groups": [{"branches": 38, "range_cm-1": [0, 384], "kinetic_energy_percent": {"O": 64, "In": 15, "Se": 13}}, {"branches": 6, "range_cm-1": [407, 459], "kinetic_energy_percent": {"O": 73, "H": 19}}, {"branches": 7, "range_cm-1": [470, 594], "kinetic_energy_percent": {"O": 48, "H": 38, "C": 11}}, {"branches": 1, "range_cm-1": [605, 609], "kinetic_energy_percent": {"O": 79, "C": 16}}, {"branches": 1, "range_cm-1": [648, 651], "kinetic_energy_percent": {"H": 95}}, {"branches": 2, "range_cm-1": [686, 744], "kinetic_energy_percent": {"O": 81, "Se": 14}}, {"branches": 8, "range_cm-1": [754, 872], "kinetic_energy_percent": {"O": 57, "H": 24, "C": 14}}, {"branches": 3, "range_cm-1": [918, 946], "kinetic_energy_percent": {"H": 63, "O": 29}}, {"branches": 2, "range_cm-1": [1037, 1052], "kinetic_energy_percent": {"H": 96}}, {"branches": 1, "range_cm-1": [1350, 1357], "kinetic_energy_percent": {"O": 55, "C": 45}}, {"branches": 1, "range_cm-1": [1477, 1478], "kinetic_energy_percent": {"C": 66, "O": 34}}, {"branches": 2, "range_cm-1": [1558, 1598], "kinetic_energy_percent": {"H": 91}}, {"branches": 4, "range_cm-1": [1624, 1703], "kinetic_energy_percent": {"H": 48, "C": 35, "O": 16}}, {"branches": 4, "range_cm-1": [3001, 3115], "kinetic_energy_percent": {"H": 94}}, {"branches": 2, "range_cm-1": [3580, 3590], "kinetic_energy_percent": {"H": 96}}, {"branches": 2, "range_cm-1": [3700, 3723], "kinetic_energy_percent": {"H": 93}}], "zero_point_energy_meV_per_atom": 148.0, "vibrational_free_energy_meV_per_atom": {"50 K": 148, "100 K": 146, "200 K": 138, "298 K": 123, "600 K": 52, "1000 K": -88}, "vibrational_entropy_J_per_K_mol_atoms": {"50 K": 1.6, "100 K": 4.9, "200 K": 11.3, "298 K": 16.5, "600 K": 28.3, "1000 K": 38.7}, "isochoric_heat_capacity_J_per_K_mol_atoms": {"50 K": 2.9, "100 K": 6.8, "200 K": 11.6, "298 K": 14.6, "600 K": 19.0, "1000 K": 21.4}, "isochoric_specific_heat_at_298_K_J_per_g_K": 0.634, "mean_on_site_force_constant_N_per_m": {"In": 254, "H": 251, "C": 886, "Se": 557, "O": 385}, "rms_displacement_along_one_axis_at_298_K_Å": null, "rms_displacement_along_one_axis_at_0_K_Å": null, "rms_displacement_by_axis_at_298_K_Å": null}, "ground_state": {"method": "r²SCAN+rVV10", "program": "dft", "energy_above_hull_meV_per_atom": 37, "magnetic_order": "none"}, "notes_on_the_results": {"notes": ["No mode is imaginary at the wavevectors that were calculated. Between them the interpolation dips to 6i cm⁻¹ in a few modes, which is probably its own error.", "The zone's boundary is listed only where a wave doubles the cell. The softest mode there has 40% of its kinetic energy on O, 36% on In and 20% on Se, and moves the atoms mostly along a. O moves furthest.", "The displacements are unsettled and may be far off, and the sums at 50 to 200 K are less sure than the rest, since they rest on the longest waves, which the interpolation makes too soft.", "The dispersion's lines are in the reciprocal axes of the conventional cell, and run from Γ up to the wave that doubles the primitive cell. A point with * is interpolated, which is least sure for the lowest branches, and can make a real mode imaginary. At ζ = 0 the longitudinal modes have their shift for that direction. Here the interpolation may well make the lowest modes too soft."]}, "run_times": {"this_property": ["r²SCAN+rVV10 single point, 379 runs: from 6 s (28 atoms, 48 k-points) to 44 s (56 atoms, 24 k-points) on 16 vCPUs, summing to 1.8 h.", "r²SCAN DFPT permittivity and Born charges with their ground state (28 atoms, 40 k-points, further k-points of its own for the field's response): 17 s on 16 vCPUs (Intel Xeon).", "phonopy, phonon spectrum and thermal properties from given force constants (28 atoms): 24 s on 4 vCPUs (Intel Xeon).", "phonopy, phonon density of states from given force constants (28 atoms): 9 s on 4 vCPUs (Intel Xeon).", "phonopy, phonon dispersion from given force constants (28 atoms): 1 s on 4 vCPUs (Intel Xeon).", "Together these used 30 vCPU-hours."]}}